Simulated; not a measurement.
{"formula": "Y4PtS2", "space_group": "Cmcm", "property": "surface energy and work function", "of": {"face": "(0 0 1)", "terminations": ["half a plane of Y, with S at 0.86 Å, Y at 1.70 Å and S at 2.54 Å beneath it as cut", "half a plane of Y, with YPt at 1.71 Å beneath it as cut"]}, "method": {"name": "r²SCAN on a slab", "program": "dft", "known_error": "In our r²SCAN tests on four faces of Fe and Ni, work functions were 0.25 to 1.0 eV too low, and Fe's mean surface energy matched measurement; other magnets' are untested."}, "notes": ["The slab was started in the crystal's magnetic order, and no other was tried at the face.", "The surface stress is rough: in our test on one face of a metal, it went from 0.8 to 1.9 N/m with the mesh and the thickness.", "The cut leaves half of one plane on each side, and a face that ends in a whole plane can have very different values.", "The cut breaks 10.2 Y–S (2.73 to 2.79 Å), 4.1 Y–Pt (2.91 Å) and 2.0 Y–Y (3.42 Å) bonds per nm², for the two new faces together.", "The slab's two sides differ, so its energy and stress are their means, and any pair of numbers is in the order of the terminations.", "The slab is bare and stoichiometric. A learned potential (PET-OMat) chose its cut and starting positions, from which r²SCAN relaxed it, with its middle held. A reconstruction may have been missed, and no other thickness was tried.", "The values leave out spin–orbit coupling."], "caution": "The crystal's structure or ground state is in some doubt; see the notes after the results.", "values": {"mean_surface_energy_J_per_m2": 1.2, "work_function_eV": [3.17, 3.13], "mean_tensile_surface_stress_averaged_over_directions_N_per_m": -0.1, "outer_atoms_move_out_from_slab_middle_A": [{"Y": -0.22}, {"Y": -0.08}]}, "structure": {"cell": {"a": 3.829, "b": 12.783, "c": 13.631}, "sites": [["Y", "4a", 0, 0, 0], ["Y", "4c", 0, 0.4473, 0.25], ["Y", "8f", 0, 0.2821, 0.6246], ["Pt", "4c", 0, 0.1099, 0.25], ["S", "8f", 0, 0.3618, 0.0614]], "relaxed_in": "r²SCAN", "starting_structure": "a calculated one from the Alexandria database", "slab": {"atoms": 28, "thickness_A": 13.6, "surface_cell": {"a": 3.83, "b": 12.78, "gamma": 90.0}}}, "ground_state": {"method": "r²SCAN", "program": "dft", "energy_above_hull_meV_per_atom": 13, "magnetic_order": "ferromagnetic", "kind_of_order_is_decided_in_this_method": false}, "notes_on_the_results": {"notes": ["Another cut of this face gives 1.11 J/m², as the mean of its two sides.", "Another cut of this face gives 1.26 J/m².", "The remaining notes are on the crystal's structure and ground state.", "The magnetic order is undecided, since the lowest states are too close to rank with confidence. DFT often gives a metal weak moments that the real one lacks, so this one's may not be real."]}, "run_times": {"this_property": ["The learned potential PET-OMat, first guess at the structure, which DFT may not use (14 atoms): 7 s on 4 vCPUs (AMD EPYC).", "The learned potential PET-OMat, screening and relaxations of candidate slabs, 3 runs (at most 96 atoms): from 39 s (1 face) to 5.2 min (14 faces) on 16 vCPUs (AMD EPYC), summing to 6.7 min.", "r²SCAN relaxation in a fixed cell, 5 runs (spin-polarised, cell with vacuum): from 1.8 min (14 atoms, 60 k-points, 5 steps) to 7.2 min (28 atoms, 30 k-points, 8 steps) on 16 vCPUs, summing to 22 min.", "r²SCAN single point, 9 runs (spin-polarised): from 98 s (14 atoms, 675 k-points) to 10 min (84 atoms, 20 k-points, cell with vacuum) on 16 vCPUs (AMD EPYC), summing to 34 min.", "Together these used 17 vCPU-hours.", "These runs were for 5 cuts of its faces together."]}}